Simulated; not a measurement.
{"formula": "PdPt4Au4", "space_group": "I4/mmm", "property": "Bader charges", "method": {"name": "r²SCAN, with Bader's analysis of the density", "program": "our DFT code", "known_error": "In our tests on over 100 crystals, our DFT code's and VASP's mean charges of an element differed by 0.01 e in the median, and by about 0.3 e at most, in perchlorates, where our DFT code's match a calculation with all the electrons."}, "notes": ["A Bader charge is not an oxidation state: in a salt it's usually smaller, and in an alloy it also counts how the atoms share the space.", "Our own script averages the atoms' charges, and gives any maximum of the density on a bond between two like atoms of a non-metal or metalloid to those atoms.", "Electrons between the atoms, as in an electride, count as an atom's unless the density has a maximum there.", "The values leave out spin–orbit coupling."], "structure": {"cell": {"a": 8.586, "c": 3.951}, "sites": [["Pd", "2a", 0, 0, 0], ["Pt", "8i", 0.3381, 0, 0], ["Au", "8h", 0.3341, 0.3341, 0]], "relaxed_in": "r²SCAN", "starting_structure": "a calculated one from the Alexandria database"}, "values": {"mean_charges_e": {"Pd": 0.12, "Pt": -0.04, "Au": 0.01}, "mean_basin_volumes_Å3": {"Pd": 14.7, "Pt": 16.3, "Au": 16.4}}, "ground_state": {"method": "r²SCAN", "program": "our DFT code", "energy_above_hull_meV_per_atom": 68, "magnetic_order": "none"}, "run_times": {"this_property": ["Our DFT code, r²SCAN single point with Bader charges (9 atoms, 648 k-points): 31 s on 4 vCPUs (Intel Xeon)."]}}